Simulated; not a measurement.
{"formula": "Ca5Se4S", "space_group": "Immm", "property": "Bader charges", "method": {"name": "r²SCAN+rVV10, with Bader's analysis of the density", "program": "our DFT code", "known_error": "In our tests on over 100 crystals, our DFT code's and VASP's mean charges of an element differed by 0.01 e in the median, and by about 0.3 e at most, in perchlorates, where our DFT code's match a calculation with all the electrons."}, "notes": ["A Bader charge is not an oxidation state: in a salt it's usually smaller, and in an alloy it also counts how the atoms share the space.", "Our own script averages the atoms' charges, and gives any maximum of the density on a bond between two like atoms of a non-metal or metalloid to those atoms.", "The remaining notes are on the crystal's structure and ground state.", "The gap in r²SCAN+rVV10 is typically 20 to 30% too narrow, by our tests."], "structure": {"cell": {"a": 4.141, "b": 5.866, "c": 20.731}, "sites": [["Ca", "2a", 0, 0, 0], ["Ca", "4i", 0, 0, 0.2008], ["Ca", "4i", 0, 0, 0.4041], ["Se", "4j", 0.5, 0, 0.0995], ["Se", "4j", 0.5, 0, 0.3017], ["S", "2d", 0.5, 0, 0.5]], "relaxed_in": "r²SCAN+rVV10", "starting_structure": "a calculated one from the Alexandria database"}, "values": {"mean_charges_e": {"Ca": 1.5, "Se": -1.49, "S": -1.53}, "mean_basin_volumes_Å3": {"Ca": 13.6, "Se": 37.3, "S": 34.3}}, "ground_state": {"method": "r²SCAN+rVV10", "program": "our DFT code", "energy_above_hull_meV_per_atom": 6, "magnetic_order": "none"}, "run_times": {"this_property": ["Our DFT code, r²SCAN+rVV10 single point with Bader charges (10 atoms, 160 k-points): 29 s on 4 vCPUs (AMD EPYC)."]}}